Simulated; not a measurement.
{"formula": "HfCoP", "space_group": "Pnma", "property": "Seebeck coefficient against doping and temperature", "of": {"carriers": "holes"}, "method": {"name": "Boltzmann equation at a constant relaxation time, on r²SCAN's bands with spin–orbit coupling", "program": "The DFT code and BoltzTraP2 26.3.1", "known_error": "In our tests on six undoped semimetals at 300 K, it had the wrong sign in four, and missed the measured coefficients by 9 to 177 μV/K. In later tests with the DFT code on ScAs and WSi₂, whose bands overlap by over 1 eV, it had the right signs, and missed their small coefficients by up to 7 μV/K. Our only test on a doped crystal whose bands overlap by over 0.1 eV in r²SCAN was Cu₃SbSe₄, which is really a semiconductor, and there it missed measured coefficients by up to 340 μV/K."}, "notes": ["BoltzTraP2 interpolated the bands from 696 k-points that symmetry leaves distinct, and misses further points near the edges by about 2 meV.", "Each mass is that of one parabolic band with as many holes and the same conductivity or Seebeck coefficient. Those are of the holes alone, and count the undoped crystal's own among them.", "The values without an axis are for grains of all orientations side by side.", "While one sign of carrier conducts, the coefficient depends on how the relaxation time changes with energy, and not on its length. The second set of values has scattering in proportion to the density of states, which in doped crystals missed measurements by more, nearly always falling short, and sometimes had the wrong sign. Among undoped semimetals it had the measured sign in CoSi, NbP, NbAs, TaAs and ScAs, but on r²SCAN's bands not in Fe₂VAl.", "Doping only moves the Fermi level in the static crystal's bands, which is crude at 10²¹ per cm³. Phonon drag and polarons are left out, and whether the crystal can be so doped or so heated isn't calculated."], "caution": "Some of these results are doubtful; see the notes after them.", "structure": {"cell": {"a": 6.241, "b": 3.652, "c": 7.049}, "sites": [["Hf", "4c", 0.0199, 0.25, 0.1832], ["Co", "4c", 0.1382, 0.25, 0.5619], ["P", "4c", 0.273, 0.25, 0.8855]], "relaxed_in": "r²SCAN", "starting_structure": "a calculated one from the Materials Project"}, "values": {"net_doping_per_cm3": [1e+18, 1e+19, 1e+20, 1e+21], "seebeck_coefficient_microvolt_per_K": {"300 K": [-27, -25, -10, 69], "600 K": [-34, -33, -25, 44], "900 K": [-39, -38, -34, 16]}, "seebeck_coefficient_with_scattering_by_density_of_states_microvolt_per_K": {"300 K": [-36, -36, -42, -85], "600 K": [-50, -50, -53, -74], "900 K": [-44, -44, -46, -62]}, "seebeck_coefficient_by_axis_microvolt_per_K": {"a": {"300 K": [28, 28, 35, 61], "600 K": [30, 31, 38, 68], "900 K": [7, 7, 13, 54]}, "b": {"300 K": [-24, -23, -7, 69], "600 K": [-31, -31, -22, 50], "900 K": [-32, -32, -27, 23]}, "c": {"300 K": [-77, -76, -62, 82], "600 K": [-72, -72, -68, 10], "900 K": [-70, -70, -67, -22]}}, "conductivity_over_relaxation_time_1e18_per_ohm_m_s": {"300 K": [16, 16, 15, 21], "600 K": [23, 23, 22, 23], "900 K": [30, 30, 30, 29]}, "conductivity_over_relaxation_time_by_axis_1e18_per_ohm_m_s": {"a": {"300 K": [11, 11, 12, 20], "600 K": [13, 13, 13, 17], "900 K": [16, 16, 16, 18]}, "b": {"300 K": [22, 22, 21, 29], "600 K": [32, 32, 31, 33], "900 K": [43, 43, 42, 41]}, "c": {"300 K": [14, 13, 11, 14], "600 K": [23, 23, 22, 18], "900 K": [32, 32, 31, 26]}}, "undoped_seebeck_coefficient_microvolt_per_K": {"300 K": -27, "600 K": -34, "900 K": -39}, "undoped_seebeck_coefficient_with_scattering_by_density_of_states_microvolt_per_K": {"300 K": -36, "600 K": -50, "900 K": -44}, "undoped_seebeck_coefficient_by_axis_microvolt_per_K": {"a": {"300 K": 28, "600 K": 30, "900 K": 7}, "b": {"300 K": -24, "600 K": -32, "900 K": -32}, "c": {"300 K": -77, "600 K": -72, "900 K": -70}}, "undoped_conductivity_over_relaxation_time_1e18_per_ohm_m_s": {"300 K": 16, "600 K": 23, "900 K": 30}, "undoped_conductivity_over_relaxation_time_by_axis_1e18_per_ohm_m_s": {"a": {"300 K": 11, "600 K": 13, "900 K": 16}, "b": {"300 K": 22, "600 K": 32, "900 K": 43}, "c": {"300 K": 14, "600 K": 23, "900 K": 32}}, "undoped_carriers_of_each_sign_per_cm3": {"300 K": 1.3e+20, "600 K": 3.1e+20, "900 K": 6e+20}, "fermi_level_below_the_valence_band_top_eV": {"300 K": [0.12, 0.13, 0.14, 0.21], "600 K": [0.09, 0.1, 0.11, 0.17], "900 K": [0.07, 0.07, 0.08, 0.14]}, "conductivity_mass_in_electron_masses": {"300 K": [0.57, 0.58, 0.68, 1.5], "600 K": [1.3, 1.3, 1.4, 1.9], "900 K": [2.0, 2.0, 2.0, 2.3]}, "seebeck_mass_in_electron_masses": {"300 K": [0.91, 0.93, 1.2, 3.2], "600 K": [2.0, 2.0, 2.1, 3.0], "900 K": [2.7, 2.7, 2.8, 3.1]}, "highest_power_factor_over_relaxation_time_1e10_W_per_m_K2_s": {"300 K": 10, "600 K": 4.4, "900 K": 0.7}, "doping_at_that_power_factor_per_cm3": {"300 K": 1e+21, "600 K": 1e+21, "900 K": 1e+21}, "seebeck_coefficient_at_that_power_factor_microvolt_per_K": {"300 K": 69, "600 K": 44, "900 K": 16}, "overlap_of_these_bands_eV": 0.21}, "ground_state": {"method": "r²SCAN", "program": "dft", "energy_above_hull_meV_per_atom": 0, "magnetic_order": "none"}, "notes_on_the_results": {"notes": ["The undoped crystal's own electrons and holes change the coefficient by 10 μV/K or more up to 10²¹ per cm³ at 300 K, up to 10²¹ at 600 K and up to 10²¹ at 900 K, and the second set's often at heavier doping and lower temperature too. Those values, of which some even have their sign reversed, hang on the overlap, and on giving electrons and holes the same relaxation time. r²SCAN can close a real gap. HSE06 gives these bands no gap.", "The bands have an overlap of 0.21 eV, against an overlap of 0.25 eV without spin–orbit coupling. A narrow gap or an overlap can change much with the method, and these results with it.", "Within 0.3 eV of their top, the valence bands have maxima at a point near k = (0.38, 0, 0) (2 valleys), at a point near k = (0, 0, 0.37) (2 valleys, 0.17 eV lower), at a point near k = (0.3, 0.14, 0.27) (8 valleys, 0.20 eV lower) and at Γ (one valley, 0.21 eV lower). Here k is in the reciprocal axes of the conventional cell. Valleys with a barrier of under 15 meV between them count as one.", "If the real crystal has a gap, even HSE06 may leave it too narrow or closed, since the structure was relaxed without one, which can move the bonds that set it.", "The undoped values hang on the overlap, and the coefficient above all on the assumption that electrons and holes have the same relaxation time.", "The highest power factor is sought among the dopings of 10¹⁷ to 10²¹ per cm³ that give the coefficient the carriers' own sign, and leave the Fermi level within 0.5 eV of the overlap. At 300, 600 and 900 K it is still rising at one of those limits. At 300, 600 and 900 K its coefficient is under 100 μV/K in size, so the carriers' own conduction of heat would leave a poor thermoelectric."]}, "run_times": {"this_property": ["r²SCAN+SOC single point with band energies, 6 runs (12 atoms, 320 k-points): from 45 s (bands at 54 k-points) to 90 s (bands at 126 k-points) on 16 vCPUs (AMD EPYC), summing to 6.7 min.", "BoltzTraP2, band interpolation and Boltzmann transport (12 atoms, 14 bands, 696 irreducible k-points): 24 s on 4 vCPUs (Intel Xeon).", "BoltzTraP2, band interpolation and search for valleys (12 atoms, 14 bands, 696 irreducible k-points): 20 s on 4 vCPUs (Intel Xeon).", "Together these used 1.8 vCPU-hours."]}}